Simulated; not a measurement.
{"material": "monolayer PtS₂ on Re(0001)", "family": "contacts to monolayer semiconductors", "design": {"channel": "PtS2", "contact": "Re", "face": null}, "system": "monolayer PtS₂ on Re(0001)", "channel": "PtS₂", "contact": "Re", "contact_structure": "hcp", "contact_face": "(0001)", "method": "One unstrained sheet on a slab of the contact, relaxed in r²SCAN+rVV10 by our DFT code, with 0.1 eV of Gaussian smearing, from a structure that the learned potential PET-MAD had chosen and relaxed. The free sheet's HSE06 band edges, with spin–orbit shifts from r²SCAN in VASP, are placed by the electrostatic potential at the sheet's innermost atoms. The values are the cells' weighted mean.", "check_against_measurements": {"summary": "Against published spectra of 18 monolayers on clean conductors (such as those of Bruix et al.), hole barriers were 0.20 eV off (root mean square, and 0.64 at worst), and the change from one channel to another 0.13 eV off, while three monolayer transistors' electron barriers (Xing et al. and Liu et al.) were 0.16 to 0.63 eV under the calculated ones. The change from one contact to another is much less sure: in those spectra it was 0.23 eV off, no better than predicting no change (0.20), and in devices, mostly of thicker flakes that were calculated as one sheet, it was 0.34 eV off against 0.42, a gain that rests on one laboratory's series, with only 5 of 14 large calculated changes measured at half their size or more. One more measured contact gave no result, as its relaxation didn't settle. A later comparison, with one spectrum each of MoSSe, WSSe, PtTe₂, phosphorene, arsenene and PbI₂ (such as that of Sakano et al.), was worse: their hole barriers were 0.38 eV off (0.73 for phosphorene), and a change of channel 0.41 eV, against 0.73 for predicting none. Beyond those, only the dichalcogenides of Mo and W, PtSe₂, InSe and GaSe were compared. The other properties, the metallic compounds and most of the other contacts weren't.", "properties": {"electron barrier": {"bar": "missed, with an error of 0.23 eV in a change of contact in spectra, against 0.20 for predicting no change, though it met the bar in devices and, over all the spectra, for a change of channel", "least_change_taken_as_resolved": "0.45 eV"}, "hole barrier": {"bar": "missed, with an error of 0.23 eV in a change of contact in spectra, against 0.20 for predicting no change, though it met the bar in devices and, over all the spectra, for a change of channel", "least_change_taken_as_resolved": "0.45 eV"}}, "failed": {"a barrier's change between two contacts, against spectra": "an error in a change of 0.23 eV, against a bar of 0.40 and 0.20 for predicting no change, though it beat that against devices"}}, "limits": "This is an ideal, clean and static contact to an undoped sheet, unlike a metal that is evaporated straight onto one. The free sheet's edges are moved rigidly, which leaves out the contact's screening of the gap and the mixing of their states. Barriers read from transistors can be far lower. Only pure Fe, Co and Ni have spin, and no charge density wave is looked for, though a contact's free top layer can relax into one. The sheet can shift one thin slab's work function by up to about 0.3 eV.", "caution": "Some of these results are doubtful; see the notes after them.", "definitions": "The electron barrier is the sheet's conduction edge less the Fermi level, and the hole barrier the Fermi level less its valence edge. The spacing is between the two facing planes of atoms. The work of separation parts the two without letting either relax.", "free_sheet": {"structure": "1T", "lattice_A": [3.523, 3.523], "ionisation_energy_eV": 6.964, "electron_affinity_eV": 4.313}, "values": {"electron_barrier_eV": 1.249, "hole_barrier_eV": 1.401, "work_function_of_slab_underside_eV": 5.21, "vacuum_level_change_on_adding_sheet_eV": 0.12, "rigid_work_of_separation_J_per_m2": 1.885, "spacing_between_outer_planes_A": 2.223}, "cells": [{"contact_thickness": "4 planes", "contact_strains": [-0.022, -0.022], "area_A2": 75.25, "weight": 0.5, "values": {"electron_barrier_eV": 1.242, "hole_barrier_eV": 1.408, "work_function_of_slab_underside_eV": 5.204, "vacuum_level_change_on_adding_sheet_eV": 0.117, "rigid_work_of_separation_J_per_m2": 1.919, "spacing_between_outer_planes_A": 2.215}, "largest_force_eV_per_A": 0.025, "structure_from_learned_potential": {"cell_A": [[-1.762, 9.154, 0.0], [-7.047, -6.103, 0.0], [0.0, 0.0, 25.577]], "symbols": ["Pt", "S", "S", "Pt", "S", "S", "Pt", "S", "S", "Pt", "S", "S", "Pt", "S", "S", "Pt", "S", "S", "Pt", "S", "S", "Re", "Re", "Re", "Re", "Re", "Re", "Re", "Re", "Re", "Re", "Re", "Re", "Re", "Re", "Re", "Re", "Re", "Re", "Re", "Re", "Re", "Re", "Re", "Re", "Re", "Re", "Re", "Re", "Re", "Re", "Re", "Re", "Re", "Re", "Re", "Re", "Re", "Re", "Re", "Re", "Re", "Re", "Re", "Re", "Re", "Re", "Re", "Re"], "positions_A": [[-7.326, 2.532, 17.391], [-7.221, 4.608, 18.577], [-5.658, 3.514, 16.039], [-9.07, 5.576, 17.222], [-9.103, 7.594, 18.428], [-7.346, 6.52, 15.855], [-5.561, 5.57, 17.161], [-5.568, 7.618, 18.398], [-3.728, 6.637, 15.854], [-7.339, 8.635, 17.16], [-7.324, 10.57, 18.562], [-5.629, 9.701, 15.847], [-2.045, 5.596, 17.212], [-2.126, 7.666, 18.568], [-0.271, 6.697, 16.041], [-3.794, 8.645, 17.167], [-3.819, 10.698, 18.429], [-1.968, 9.599, 16.045], [-5.576, 11.676, 17.211], [-5.541, 13.722, 18.426], [-3.834, 12.708, 15.578], [0.007, 0.043, 13.702], [-0.887, 4.592, 13.629], [-1.743, 2.027, 13.632], [-2.649, -0.492, 13.644], [-3.504, -3.061, 13.64], [-2.672, 6.636, 13.635], [-3.535, 4.051, 13.636], [-4.413, 1.483, 13.633], [-5.301, -1.035, 13.641], [-6.129, -3.551, 13.639], [-6.129, 3.529, 13.7], [-7.088, 0.996, 13.701], [-1.174, -1.017, 11.481], [-2.055, 3.56, 11.481], [-2.936, 1.017, 11.481], [-3.817, -1.526, 11.481], [-4.698, -4.068, 11.481], [-3.817, 5.594, 11.481], [-4.698, 3.051, 11.481], [-5.578, 0.508, 11.481], [-6.459, -2.034, 11.481], [-0.294, 1.526, 11.481], [-7.34, 2.543, 11.481], [-1.174, 6.102, 11.481], [0.0, 0.0, 9.174], [-0.881, 4.577, 9.174], [-1.762, 2.034, 9.174], [-2.642, -0.508, 9.174], [-3.523, -3.051, 9.174], [-2.642, 6.611, 9.174], [-3.523, 4.068, 9.174], [-4.404, 1.526, 9.174], [-5.285, -1.017, 9.174], [-6.166, -3.56, 9.174], [-6.166, 3.56, 9.174], [-7.047, 1.017, 9.174], [-1.174, -1.017, 7.0], [-2.055, 3.56, 7.0], [-2.936, 1.017, 7.0], [-3.817, -1.526, 7.0], [-4.698, -4.068, 7.0], [-3.817, 5.594, 7.0], [-4.698, 3.051, 7.0], [-5.578, 0.508, 7.0], [-6.459, -2.034, 7.0], [-0.294, 1.526, 7.0], [-7.34, 2.543, 7.0], [-1.174, 6.102, 7.0]]}, "structure_after_dft": {"cell_A": [[-1.762, 9.154, 0.0], [-7.047, -6.103, 0.0], [0.0, 0.0, 25.577]], "symbols": ["Pt", "S", "S", "Pt", "S", "S", "Pt", "S", "S", "Pt", "S", "S", "Pt", "S", "S", "Pt", "S", "S", "Pt", "S", "S", "Re", "Re", "Re", "Re", "Re", "Re", "Re", "Re", "Re", "Re", "Re", "Re", "Re", "Re", "Re", "Re", "Re", "Re", "Re", "Re", "Re", "Re", "Re", "Re", "Re", "Re", "Re", "Re", "Re", "Re", "Re", "Re", "Re", "Re", "Re", "Re", "Re", "Re", "Re", "Re", "Re", "Re", "Re", "Re", "Re", "Re", "Re", "Re"], "positions_A": [[-7.344, 2.531, 17.326], [-7.278, 4.662, 18.471], [-5.644, 3.518, 15.997], [-9.093, 5.584, 17.171], [-9.115, 7.585, 18.4], [-7.317, 6.526, 15.787], [-5.56, 5.576, 17.133], [-5.582, 7.618, 18.359], [-3.768, 6.662, 15.783], [-7.36, 8.618, 17.131], [-7.29, 10.564, 18.468], [-5.659, 9.661, 15.779], [-2.065, 5.592, 17.168], [-2.175, 7.62, 18.468], [-0.293, 6.67, 15.994], [-3.825, 8.657, 17.132], [-3.846, 10.694, 18.4], [-2.0, 9.616, 15.998], [-5.587, 11.674, 17.168], [-5.547, 13.727, 18.399], [-3.832, 12.703, 15.648], [0.004, 0.033, 13.665], [-0.896, 4.585, 13.618], [-1.747, 2.044, 13.62], [-2.648, -0.497, 13.655], [-3.511, -3.053, 13.655], [-2.666, 6.621, 13.62], [-3.522, 4.051, 13.62], [-4.402, 1.501, 13.62], [-5.291, -1.027, 13.656], [-6.145, -3.544, 13.621], [-6.139, 3.538, 13.664], [-7.078, 1.004, 13.664], [-1.174, -1.017, 11.518], [-2.055, 3.56, 11.518], [-2.936, 1.017, 11.518], [-3.817, -1.526, 11.518], [-4.698, -4.068, 11.518], [-3.817, 5.594, 11.518], [-4.698, 3.051, 11.518], [-5.578, 0.508, 11.518], [-6.459, -2.034, 11.518], [-0.294, 1.526, 11.518], [-7.34, 2.543, 11.518], [-1.174, 6.102, 11.518], [0.0, 0.0, 9.164], [-0.881, 4.577, 9.164], [-1.762, 2.034, 9.164], [-2.642, -0.508, 9.164], [-3.523, -3.051, 9.164], [-2.642, 6.611, 9.164], [-3.523, 4.068, 9.164], [-4.404, 1.526, 9.164], [-5.285, -1.017, 9.164], [-6.166, -3.56, 9.164], [-6.166, 3.56, 9.164], [-7.047, 1.017, 9.164], [-1.174, -1.017, 7.051], [-2.055, 3.56, 7.051], [-2.936, 1.017, 7.051], [-3.817, -1.526, 7.051], [-4.698, -4.068, 7.051], [-3.817, 5.594, 7.051], [-4.698, 3.051, 7.051], [-5.578, 0.508, 7.051], [-6.459, -2.034, 7.051], [-0.294, 1.526, 7.051], [-7.34, 2.543, 7.051], [-1.174, 6.102, 7.051]]}}, {"contact_thickness": "5 planes", "contact_strains": [-0.022, -0.022], "area_A2": 75.25, "weight": 0.5, "values": {"electron_barrier_eV": 1.256, "hole_barrier_eV": 1.394, "work_function_of_slab_underside_eV": 5.217, "vacuum_level_change_on_adding_sheet_eV": 0.123, "rigid_work_of_separation_J_per_m2": 1.852, "spacing_between_outer_planes_A": 2.231}, "largest_force_eV_per_A": 0.017, "structure_from_learned_potential": {"cell_A": [[-1.762, 9.154, 0.0], [-7.047, -6.103, 0.0], [0.0, 0.0, 27.847]], "symbols": ["Pt", "S", "S", "Pt", "S", "S", "Pt", "S", "S", "Pt", "S", "S", "Pt", "S", "S", "Pt", "S", "S", "Pt", "S", "S", "Re", "Re", "Re", "Re", "Re", "Re", "Re", "Re", "Re", "Re", "Re", "Re", "Re", "Re", "Re", "Re", "Re", "Re", "Re", "Re", "Re", "Re", "Re", "Re", "Re", "Re", "Re", "Re", "Re", "Re", "Re", "Re", "Re", "Re", "Re", "Re", "Re", "Re", "Re", "Re", "Re", "Re", "Re", "Re", "Re", "Re", "Re", "Re", "Re", "Re", "Re", "Re", "Re", "Re", "Re", "Re", "Re", "Re", "Re", "Re"], "positions_A": [[-7.326, 2.532, 19.659], [-7.22, 4.607, 20.847], [-5.658, 3.515, 18.307], [-9.071, 5.575, 19.491], [-9.103, 7.593, 20.696], [-7.347, 6.519, 18.125], [-5.562, 5.57, 19.43], [-5.569, 7.618, 20.667], [-3.728, 6.636, 18.123], [-7.34, 8.635, 19.428], [-7.323, 10.571, 20.828], [-5.629, 9.701, 18.114], [-2.045, 5.596, 19.478], [-2.125, 7.664, 20.836], [-0.272, 6.698, 18.309], [-3.794, 8.644, 19.436], [-3.82, 10.697, 20.697], [-1.969, 9.598, 18.314], [-5.576, 11.677, 19.478], [-5.541, 13.722, 20.694], [-3.836, 12.708, 17.844], [0.006, 0.043, 15.968], [-0.887, 4.592, 15.893], [-1.744, 2.027, 15.896], [-2.65, -0.491, 15.908], [-3.505, -3.061, 15.903], [-2.672, 6.637, 15.899], [-3.536, 4.052, 15.9], [-4.414, 1.484, 15.897], [-5.302, -1.035, 15.905], [-6.128, -3.552, 15.904], [-6.13, 3.53, 15.965], [-7.088, 0.997, 15.966], [-1.174, -1.017, 13.744], [-2.055, 3.56, 13.744], [-2.936, 1.017, 13.744], [-3.817, -1.526, 13.744], [-4.698, -4.068, 13.744], [-3.817, 5.594, 13.744], [-4.698, 3.051, 13.744], [-5.578, 0.508, 13.744], [-6.459, -2.034, 13.744], [-0.294, 1.526, 13.744], [-7.34, 2.543, 13.744], [-1.174, 6.102, 13.744], [0.0, 0.0, 11.46], [-0.881, 4.577, 11.46], [-1.762, 2.034, 11.46], [-2.642, -0.508, 11.46], [-3.523, -3.051, 11.46], [-2.642, 6.611, 11.46], [-3.523, 4.068, 11.46], [-4.404, 1.526, 11.46], [-5.285, -1.017, 11.46], [-6.166, -3.56, 11.46], [-6.166, 3.56, 11.46], [-7.047, 1.017, 11.46], [-1.174, -1.017, 9.176], [-2.055, 3.56, 9.176], [-2.936, 1.017, 9.176], [-3.817, -1.526, 9.176], [-4.698, -4.068, 9.176], [-3.817, 5.594, 9.176], [-4.698, 3.051, 9.176], [-5.578, 0.508, 9.176], [-6.459, -2.034, 9.176], [-0.294, 1.526, 9.176], [-7.34, 2.543, 9.176], [-1.174, 6.102, 9.176], [0.0, 0.0, 7.0], [-0.881, 4.577, 7.0], [-1.762, 2.034, 7.0], [-2.642, -0.508, 7.0], [-3.523, -3.051, 7.0], [-2.642, 6.611, 7.0], [-3.523, 4.068, 7.0], [-4.404, 1.526, 7.0], [-5.285, -1.017, 7.0], [-6.166, -3.56, 7.0], [-6.166, 3.56, 7.0], [-7.047, 1.017, 7.0]]}, "structure_after_dft": {"cell_A": [[-1.762, 9.154, 0.0], [-7.047, -6.103, 0.0], [0.0, 0.0, 27.847]], "symbols": ["Pt", "S", "S", "Pt", "S", "S", "Pt", "S", "S", "Pt", "S", "S", "Pt", "S", "S", "Pt", "S", "S", "Pt", "S", "S", "Re", "Re", "Re", "Re", "Re", "Re", "Re", "Re", "Re", "Re", "Re", "Re", "Re", "Re", "Re", "Re", "Re", "Re", "Re", "Re", "Re", "Re", "Re", "Re", "Re", "Re", "Re", "Re", "Re", "Re", "Re", "Re", "Re", "Re", "Re", "Re", "Re", "Re", "Re", "Re", "Re", "Re", "Re", "Re", "Re", "Re", "Re", "Re", "Re", "Re", "Re", "Re", "Re", "Re", "Re", "Re", "Re", "Re", "Re", "Re"], "positions_A": [[-7.337, 2.523, 19.616], [-7.238, 4.633, 20.777], [-5.638, 3.504, 18.288], [-9.093, 5.574, 19.474], [-9.109, 7.577, 20.691], [-7.336, 6.502, 18.097], [-5.552, 5.566, 19.414], [-5.576, 7.61, 20.64], [-3.742, 6.645, 18.09], [-7.357, 8.609, 19.414], [-7.307, 10.545, 20.767], [-5.656, 9.673, 18.079], [-2.056, 5.58, 19.464], [-2.166, 7.64, 20.772], [-0.293, 6.666, 18.288], [-3.817, 8.65, 19.418], [-3.843, 10.686, 20.691], [-1.988, 9.613, 18.297], [-5.578, 11.671, 19.459], [-5.543, 13.719, 20.688], [-3.844, 12.703, 17.903], [0.004, 0.048, 15.956], [-0.896, 4.582, 15.893], [-1.747, 2.047, 15.895], [-2.652, -0.49, 15.917], [-3.503, -3.054, 15.914], [-2.676, 6.632, 15.903], [-3.518, 4.051, 15.898], [-4.407, 1.487, 15.902], [-5.295, -1.034, 15.916], [-6.131, -3.542, 15.906], [-6.126, 3.529, 15.954], [-7.091, 0.995, 15.953], [-1.174, -1.017, 13.752], [-2.055, 3.56, 13.752], [-2.936, 1.017, 13.752], [-3.817, -1.526, 13.752], [-4.698, -4.068, 13.752], [-3.817, 5.594, 13.752], [-4.698, 3.051, 13.752], [-5.578, 0.508, 13.752], [-6.459, -2.034, 13.752], [-0.294, 1.526, 13.752], [-7.34, 2.543, 13.752], [-1.174, 6.102, 13.752], [0.0, 0.0, 11.463], [-0.881, 4.577, 11.463], [-1.762, 2.034, 11.463], [-2.642, -0.508, 11.463], [-3.523, -3.051, 11.463], [-2.642, 6.611, 11.463], [-3.523, 4.068, 11.463], [-4.404, 1.526, 11.463], [-5.285, -1.017, 11.463], [-6.166, -3.56, 11.463], [-6.166, 3.56, 11.463], [-7.047, 1.017, 11.463], [-1.174, -1.017, 9.173], [-2.055, 3.56, 9.173], [-2.936, 1.017, 9.173], [-3.817, -1.526, 9.173], [-4.698, -4.068, 9.173], [-3.817, 5.594, 9.173], [-4.698, 3.051, 9.173], [-5.578, 0.508, 9.173], [-6.459, -2.034, 9.173], [-0.294, 1.526, 9.173], [-7.34, 2.543, 9.173], [-1.174, 6.102, 9.173], [0.0, 0.0, 7.016], [-0.881, 4.577, 7.016], [-1.762, 2.034, 7.016], [-2.642, -0.508, 7.016], [-3.523, -3.051, 7.016], [-2.642, 6.611, 7.016], [-3.523, 4.068, 7.016], [-4.404, 1.526, 7.016], [-5.285, -1.017, 7.016], [-6.166, -3.56, 7.016], [-6.166, 3.56, 7.016], [-7.047, 1.017, 7.016]]}}], "notes_on_the_results": {"notes": ["the sheet is chemically bound, by over 1 J/m², so mixed states may lie in its gap, and the barriers only say where the free sheet's edges would lie"]}, "run_times": ["starting structure from the learned potential PET-MAD, 2 runs (69 to 81 atoms): 59 to 63 s each on 16 vCPUs (AMD EPYC, Intel Xeon).", "r²SCAN+rVV10 relaxation in our DFT code, 2 runs (69 to 81 atoms): 447 to 944 s each on 16 vCPUs (AMD EPYC, Intel Xeon).", "r²SCAN+rVV10 single point in our DFT code, 2 runs (69 to 81 atoms): 110 to 193 s each on 60 vCPUs (AMD EPYC, Intel Xeon).", "r²SCAN+rVV10 single points on the whole and its two parts in our DFT code, 2 runs (69 to 81 atoms): 87 to 105 s each on 16 vCPUs (AMD EPYC)."]}